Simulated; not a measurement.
{"formula": "CdSe", "space_group": "P6_3mc", "property": "a dopant's or impurity's charge states, levels and formation energy", "of": {"defect": "Fe on Cd's site"}, "series": ["Guests on Cd's site in CdSe (P6_3mc)", "Fe on Cd's site in different crystals"], "results": {"r²SCAN+rVV10": {"method": {"name": "r²SCAN+rVV10 supercell at one k-point, searched from several starting structures in PBEsol, corrected for its size, and set against HSE06's band edges, with the energies of the states that are stable or nearly so from a larger supercell of 96 atoms at four k-points", "program": "VASP 6.6.1 for the supercells and the alignment of the band edges, and our DFT code for the host's permittivities, gap in HSE06 and competing phases, with our own scripts for the search, the relaxations and the size correction", "known_error": "As it's run here, against 45 measured levels of 3d metals on a site (19 in Si or Ge), this method was 0.21 eV off on average, or 17% of the gap (101% at worst), and mostly too high, where guessing mid-gap is 24% off. Any that it didn't find in the gap (8) count as at its edge. That missed our pass mark, since it often mistook the change from one guest to another. As it's run here, 30 levels of 3d metals were 0.19 eV from measured ones on average, or 22% of their mean depth, and mostly too high. Any that it didn't find in the gap (1) count as at its edge. The tests of the method as it's run here weren't blind: the calculation, and our rules for which values count, were refined after results on those cases had been seen, though nothing was fitted to them. With earlier builds and no larger supercell, a blind test passed our mark on 28 levels of Ti to Cu, nearly all in tetrahedral semiconductors, whose depths were 0.18 eV from measured ones on average (21% of the mean depth), though both in gaps of over 3.5 eV were 0.8 eV too high. Formation energies were checked only for 8 interstitial 3d metals in Si, and were 0.43 eV (16%) from measured ones on average, and mostly too low.", "formation_energies": "They are VASP's, all raised by 0.03 eV, which is our DFT code's difference from it on single points at a charge of +1, each with its own elements. That is because VASP's PAW files here are lighter."}, "values": {"host_band_gap_in_HSE06_eV": 1.58, "stable_charges": [1, 0], "transition_levels": [{"charges": "+1/0", "above_valence_band_eV": 0.83, "below_conduction_band_eV": 0.76}], "formation_energy_with_fermi_level_at_valence_band_top_eV": {"+1": -0.41, "0": 0.41, "-1": 2.72}, "formation_energy_with_fermi_level_in_mid_gap_eV": 0.38, "growth_for_these_energies": {"favours_the_defect": "most", "chemical_potentials_from_elements_at_0_K_eV": {"Fe": 0.0, "Cd": -0.67}, "in_equilibrium_with": ["solid FeSe from the Materials Project"]}, "unpaired_electrons": {"+1": 5, "0": 4}, "capture_of_a_carrier": {"check_of_the_relaxation_energy": {"method": "r²SCAN+rVV10 in VASP, on its own structures, corrected for each cell's size", "in_the_first_supercell_at_one_k_point_eV": 0.2, "in_96_atoms_with_four_k_points_eV": 0.22}, "charge_before": 0, "captures": "hole", "zero_phonon_line_eV": 0.83, "relaxation_energy_eV": 0.2, "mean_phonon_energy_meV": 23, "huang_rhys_factor": 8.8, "classical_barrier_to_nonradiative_capture_eV": 0.48, "emission_peak_if_radiative_eV": 0.63, "emission_width_at_300_K_eV": 0.25}}, "bader_charges": {"method": "Bader's partition of r²SCAN+rVV10's density in our DFT code, on VASP's structures and spins, in units of e. They are usually much smaller than formal charges.", "by_the_cell's_charge": {"+1": {"guest": 1.14, "atom_that_it_replaces": 0.82, "nearest_neighbours": [{"element": "Se", "count": 4, "mean_charge": -0.81, "in_the_perfect_crystal": -0.82}]}, "0": {"guest": 0.99, "atom_that_it_replaces": 0.82, "nearest_neighbours": [{"element": "Se", "count": 4, "mean_charge": -0.86, "in_the_perfect_crystal": -0.82}]}}}, "second_code": {"method": "Our DFT code repeated the stable states in r²SCAN+rVV10 as single points on VASP's structures and spins, with its own PAW files and its own energies of the elements. It then searched each for a lower electronic state, with the spin free and the atoms held. The structures, the band edges, any change in a larger supercell and any hydrogen-like estimate are taken from the first calculation, so those aren't checked.", "levels_above_valence_band": {"(+1/0)": {"VASP_eV": 0.83, "dft_eV": 0.82, "difference_as_percent_of_the_gap": -0.2}}, "formation_energy_from_the_elements_in_mid_gap": {"VASP_eV": 1.02, "dft_eV": 1.05, "difference_as_percent": 2.8}, "search_by_charge": {"+1": "It found no state more than 0.05 eV lower.", "0": "It found no state more than 0.05 eV lower."}}}, "HSE06": {"method": {"name": "HSE06 supercell at one k-point, with the atoms relaxed from where r²SCAN+rVV10 left them after a search in PBEsol, and corrected for its size, with r²SCAN+rVV10's changes of energy in a larger supercell of 96 atoms at four k-points", "program": "Our DFT code, after the semilocal runs in VASP 6.6.1, with our own scripts for the search, the relaxations and the size correction", "known_error": "As it's run here, against 45 measured levels of 3d metals on a site (19 in Si or Ge), this method was 0.18 eV off on average, or 16% of the gap (101% at worst), where guessing mid-gap is 24% off. Any that it didn't find in the gap (7) count as at its edge. That missed our pass mark, since it often mistook the change from one guest to another. As it's run here, 30 levels of 3d metals were 0.18 eV from measured ones on average, or 21% of their mean depth. Any that it didn't find in the gap (5) count as at its edge. The tests of the method as it's run here weren't blind: the calculation, and our rules for which values count, were refined after results on those cases had been seen, though nothing was fitted to them."}, "values": {"host_band_gap_eV": 1.58, "stable_charges": [1, 0], "transition_levels": [{"charges": "+1/0", "above_valence_band_eV": 0.36, "below_conduction_band_eV": 1.22}], "capture_of_a_carrier": {"check_of_the_relaxation_energy": {"method": "r²SCAN+rVV10 in VASP, on its own structures, corrected for each cell's size", "in_the_first_supercell_at_one_k_point_eV": 0.23, "in_96_atoms_with_four_k_points_eV": 0.21}, "charge_before": 1, "captures": "electron", "zero_phonon_line_eV": 1.22, "relaxation_energy_eV": 0.28, "mean_phonon_energy_meV": 23, "huang_rhys_factor": 12.5, "classical_barrier_to_nonradiative_capture_eV": 0.79, "emission_peak_if_radiative_eV": 0.94, "emission_width_at_300_K_eV": 0.29}}}, "DD-RSH-CAM": {"method": {"name": "DD-RSH-CAM supercell at one k-point, with the atoms relaxed from where r²SCAN+rVV10 left them after a search in PBEsol, and corrected for its size, with r²SCAN+rVV10's changes of energy in a larger supercell of 96 atoms at four k-points", "program": "Our DFT code, after the semilocal runs in VASP 6.6.1, with our own scripts for the search, the relaxations and the size correction", "known_error": "As it's run here, against 42 measured levels of 3d metals on a site (19 in Si or Ge), this method was 0.23 eV off on average, or 19% of the gap (89% at worst), where guessing mid-gap is 24% off. Any that it didn't find in the gap (7) count as at its edge. That missed our pass mark, since it often mistook the change from one guest to another. It gave no value for 3 more. As it's run here, 27 levels of 3d metals were 0.44 eV from measured ones on average, or 51% of their mean depth. We count that as a miss. Any that it didn't find in the gap (7) count as at its edge. It gave no value for 3 more, which may be the harder ones. The tests of the method as it's run here weren't blind: the calculation, and our rules for which values count, were refined after results on those cases had been seen, though nothing was fitted to them."}, "values": {"host_band_gap_eV": 2.1, "stable_charges": [1, 0], "transition_levels": [{"charges": "+1/0", "above_valence_band_eV": 0.56, "below_conduction_band_eV": 1.54}], "capture_of_a_carrier": {"check_of_the_relaxation_energy": {"method": "r²SCAN+rVV10 in VASP, on its own structures, corrected for each cell's size", "in_the_first_supercell_at_one_k_point_eV": 0.23, "in_96_atoms_with_four_k_points_eV": 0.21}, "charge_before": 1, "captures": "electron", "zero_phonon_line_eV": 1.54, "relaxation_energy_eV": 0.32, "mean_phonon_energy_meV": 23, "huang_rhys_factor": 13.9, "classical_barrier_to_nonradiative_capture_eV": 1.15, "emission_peak_if_radiative_eV": 1.22, "emission_width_at_300_K_eV": 0.31}}}}, "agreement": "The functionals r²SCAN+rVV10, HSE06 and DD-RSH-CAM agree that this defect can turn positive (a donor level), and that it is stable at a charge of +1 and 0. A level counts here however deep it is, and needn't dope the crystal. The one level that can be compared is (+1/0): r²SCAN+rVV10, HSE06 and DD-RSH-CAM put it 53%, 23% and 27% of the way up their gaps, and differ by 30% of the gap. These results aren't independent: the hybrids start from r²SCAN+rVV10's structures and spins, or from each other's, and try no other charge, and r²SCAN+rVV10 takes HSE06's band edges.", "formation_energy_from_the_elements_in_mid_gap": {"about": "The guest comes from its element at 0 K, and any atom that it replaces returns to its own, so no compound limits their chemical potentials. The Fermi level is in the middle of HSE06's gap, and each method has its own lowest charge there. The elements have r²SCAN's structures and magnetic orders in each method, but for weak moments and moves worth under 0.05 eV, and any change that r²SCAN found in a larger supercell is added in each. Unless it's noted otherwise, the r²SCAN and rev-vdW-DF2 values are VASP's, shifted by our DFT code's difference from it on single points in r²SCAN. The HSE06 value comes from the same code and supercells as its levels, with no dispersion forces. The rev-vdW-DF2 value comes from single points in VASP on r²SCAN's structures and spins, at each charge within 0.5 eV of the lowest in r²SCAN. HSE06's and rev-vdW-DF2's formation energies haven't been checked against measurements. The charge in mid-gap is +1 in r²SCAN+rVV10, 0 in HSE06, +1 in rev-vdW-DF2. HSE06's value rests on elemental Fe, and a hybrid is poorly suited to a magnetic metal.", "r²SCAN+rVV10": {"program": "VASP, shifted towards our DFT code", "charge": 1, "energy_eV": 1.05}, "HSE06": {"program": "our DFT code", "charge": 0, "energy_eV": 0.13, "by_charge_with_fermi_level_at_valence_band_top_eV": {"+1": -0.23, "0": 0.13}}, "rev-vdW-DF2": {"program": "VASP, shifted towards our DFT code", "charge": 1, "energy_eV": 1.14}, "agreement": {"on_the_sign": "they agree", "spread_eV": 1.01, "spread_as_percent_of_the_mean_size": 131}}, "explaining_quantities": {"about": "These are for the first supercell, and the charges that came out stable, except those whose energy is only an estimate. Each functional relaxes from the last one's structure, and stops once it's predicted to gain under 8 meV more (16 in r²SCAN, after its first step), so distances may be a few hundredths of an Å off its own minimum, or still the last one's. One k-point can split bonds that should be equal, by as much as 6% for a soft centre in a narrow gap, and so a splitting of that size doesn't show a real distortion. A guest's move off its site may be false too. Orbitals are Kohn–Sham ones at the supercell's one k-point, which misses the band edges, and count from that functional's own valence-band top with no correction for the cell's charge, so they aren't transition levels. The nearest atoms needn't all be bonded.", "host_band_edges_on_r²SCAN+rVV10's_structure_with_the_mean_potentials_aligned": {"r²SCAN+rVV10": {"valence_band_top_eV": 0.0, "conduction_band_bottom_eV": 1.07}, "HSE06": {"valence_band_top_eV": -0.29, "conduction_band_bottom_eV": 1.3}}, "host_static_permittivity_in_r²SCAN_principal_values": [9.4, 9.4, 9.9], "r²SCAN+rVV10": {"moments_and_shares": "within VASP's atomic spheres", "nearest_atoms_of_the_replaced_atom_Å": {"Se": [2.64, 2.64, 2.64, 2.65]}, "by_charge": {"+1": {"no_atom_moved_in_this_functional": true, "nearest_atoms_Å": {"Se": [2.41, 2.41, 2.41, 2.42]}, "guest_off_its_site_Å": 0.02, "largest_move_of_a_host_atom_Å": 0.24, "the_cell's_moment_μB": 5, "moment_on_the_guest_μB": 3.71, "highest_filled_orbital": {"eV": -0.21, "percent_on_the_guest": 2}, "lowest_empty_orbital": {"eV": 0.8, "percent_on_the_guest": 87}}, "0": {"nearest_atoms_Å": {"Se": [2.47, 2.47, 2.47, 2.48]}, "guest_off_its_site_Å": 0.02, "largest_move_of_a_host_atom_Å": 0.19, "the_cell's_moment_μB": 4, "moment_on_the_guest_μB": 3.44, "highest_filled_orbital": {"eV": 0.85, "percent_on_the_guest": 90}, "lowest_empty_orbital": {"eV": 1.7, "percent_on_the_guest": 90}}}}, "HSE06": {"moments_and_shares": "Hirshfeld's and Voronoi's, in our DFT code", "nearest_atoms_of_the_replaced_atom_Å": {"Se": [2.64, 2.64, 2.64, 2.65]}, "by_charge": {"+1": {"nearest_atoms_Å": {"Se": [2.44, 2.44, 2.44, 2.44]}, "guest_off_its_site_Å": 0.02, "largest_move_of_a_host_atom_Å": 0.21, "the_cell's_moment_μB": 5, "moment_on_the_guest_μB": 3.96, "highest_filled_orbital": {"eV": -0.25, "percent_on_the_guest": 1}, "lowest_empty_orbital": {"eV": 1.66, "percent_on_the_guest": 64}}, "0": {"nearest_atoms_Å": {"Se": [2.51, 2.51, 2.51, 2.51]}, "guest_off_its_site_Å": 0.02, "largest_move_of_a_host_atom_Å": 0.15, "the_cell's_moment_μB": 4, "moment_on_the_guest_μB": 3.64, "highest_filled_orbital": {"eV": -0.17, "percent_on_the_guest": 2}, "lowest_empty_orbital": {"eV": 2.64, "percent_on_the_guest": 4}}}}, "DD-RSH-CAM": {"moments_and_shares": "Hirshfeld's and Voronoi's, in our DFT code", "nearest_atoms_of_the_replaced_atom_Å": {"Se": [2.64, 2.64, 2.64, 2.65]}, "by_charge": {"+1": {"nearest_atoms_Å": {"Se": [2.46, 2.46, 2.46, 2.46]}, "guest_off_its_site_Å": 0.01, "largest_move_of_a_host_atom_Å": 0.19, "the_cell's_moment_μB": 5, "moment_on_the_guest_μB": 4.33, "highest_filled_orbital": {"eV": -0.27, "percent_on_the_guest": 0}, "lowest_empty_orbital": {"eV": 2.71, "percent_on_the_guest": 54}}, "0": {"nearest_atoms_Å": {"Se": [2.54, 2.54, 2.54, 2.55]}, "guest_off_its_site_Å": 0.02, "largest_move_of_a_host_atom_Å": 0.11, "the_cell's_moment_μB": 4, "moment_on_the_guest_μB": 3.81, "highest_filled_orbital": {"eV": -0.19, "percent_on_the_guest": 1}, "lowest_empty_orbital": {"eV": 3.2, "percent_on_the_guest": 2}}}}}, "structure": {"host": {"relaxed_in": "r²SCAN+rVV10", "relaxed_by": "our DFT code", "cell": {"a": 4.316, "c": 7.043}, "sites": [["Cd", "2b", "1/3", "2/3", 0], ["Se", "2b", "1/3", "2/3", 0.3757]], "starting_structure": "a measured one from the Crystallography Open Database"}, "defect_in_r²SCAN+rVV10": {"supercell_vectors_Å": [[8.633, 0.0, -7.043], [-4.316, 7.476, -7.043], [4.316, 7.476, 7.043]], "the_16_nearest_atoms_from_the_guest_by_charge_Å": {"+1": [["Se", 0.0, -0.01, 2.41], ["Se", 0.0, 2.27, -0.81], ["Se", -1.97, -1.13, -0.81], ["Se", 1.97, -1.15, -0.8], ["Cd", -0.01, 2.48, 3.48], ["Cd", 2.16, -1.25, 3.48], ["Cd", 0.0, 2.45, -3.51], ["Cd", 2.16, 3.7, 0.02], ["Cd", -2.15, -1.25, 3.48], ["Cd", 2.13, -1.25, -3.5], ["Cd", 4.29, 0.01, -0.03], ["Cd", -4.29, 0.01, 0.02], ["Cd", -2.14, -3.73, -0.04], ["Cd", -2.13, -1.23, -3.52], ["Cd", -2.17, 3.71, -0.03], ["Cd", 2.14, -3.74, 0.01]], "0": [["Se", -2.01, -1.17, -0.84], ["Se", 0.01, 2.33, -0.81], ["Se", 2.01, -1.19, -0.82], ["Se", 0.02, 0.01, 2.48], ["Cd", -2.11, -1.22, 3.48], ["Cd", -4.26, -0.01, 0.0], ["Cd", 0.02, 2.46, -3.48], ["Cd", -2.12, -1.22, -3.49], ["Cd", 2.14, 3.69, 0.01], ["Cd", 4.27, -0.01, -0.04], ["Cd", 0.01, 2.47, 3.49], ["Cd", -2.13, -3.7, -0.04], ["Cd", 2.15, -1.22, 3.48], ["Cd", 2.15, -1.24, -3.48], ["Cd", -2.14, 3.71, -0.04], ["Cd", 2.15, -3.71, 0.01]]}}}, "notes": {"on all the methods": ["Charges from +4 to −2 were calculated, in a supercell of 48 atoms whose images lie 11.1 Å apart. There, at one mean-value k-point, away from Γ, VASP relaxed 48 defect structures with PBEsol, and then, with r²SCAN+rVV10, the best at each charge that the defect held. A relaxation stops, often at its first step in the second functional, once it is predicted to gain under 4 meV more in the first or 8 meV in the second (16 after its first step), and that gain is counted. One that runs out of steps may have up to 50 meV left. The size correction (after Kumagai and Oba) uses a static permittivity of 9.4 to 10.0 by axis. Of the structures in PBEsol, 8 began from random distortions, at charges of +1 and 0. Where PBEsol left other forms near the best there, the lowest few were relaxed in r²SCAN+rVV10 too. That stage found no clearly lower state that is counted.", "An electron that might trap itself beside it wasn't sought.", "Only the nearest neighbours are listed, so longer bonds may be left out.", "Every value leaves out spin–orbit coupling, which in r²SCAN+rVV10 narrows the host's gap by 0.12 eV (11%).", "The host was relaxed with its symmetry kept. On a coarser k-mesh that both codes took, VASP's gap with the supercell's PAW files differs from our DFT code's in HSE06 by −0.005 eV (−0.3%), and in DD-RSH-CAM by +0.011 eV (+0.5%).", "DD-RSH-CAM's share of exact exchange comes from the electronic permittivity in r²SCAN, and wasn't made self-consistent. Fitted to the screening in the random-phase approximation on r²SCAN's bands, its inverse range is 1.19 Å⁻¹.", "The search can still miss a lower structure. In 91 settled defects of a random sample, twelve further random starting structures at each charge that they held lowered the least energy at some Fermi level by over 0.1 eV in 11, in r²SCAN's first supercell. The median of those falls was 0.4 eV (17% of the gap), and the largest 1.9 eV. Counting unstable charges too, 27 of 424 states fell by over 0.1 eV. This record's values include no such further random structures.", "To scale any error here, 0.1 eV is 6.3% of this crystal's gap in HSE06. The tests and other runs of ours that the methods' notes cite mostly used earlier builds of the programs."], "on r²SCAN+rVV10": ["Aligned by the mean electrostatic potential, HSE06's valence-band top lies 0.29 eV below r²SCAN+rVV10's, and its conduction-band bottom 0.22 eV above r²SCAN+rVV10's, whose gap is 1.07 eV with the supercell's settings. Unless it is said below, a deep level stays put while those edges move, so its depth changes by that edge's shift.", "With r²SCAN+rVV10, VASP also relaxed the states that are stable or nearly so in a larger supercell, of 96 atoms whose images lie 14.1 Å apart, and corrected them likewise. That changed their energies by −0.01 eV at +1 and 0.00 eV at 0. In that cell they and the perfect crystal were last relaxed with four k-points in place of one, which by itself changed their energies by up to 0.02 eV. The results include those changes, while the structures and the relaxation that follows a capture are the first cell's. Any other charge takes the change of the nearest one that was repeated. Counting from the valence-band top, the first cell alone gave (+1/0) at 0.82 eV.", "At a charge of 0, with four unpaired electrons and 94% of the atoms' spin on one Fe, it has 4 Se at 2.47 Å, where Cd had 4 Se at 2.64 Å. At a charge of +1, with five unpaired electrons and 84% of the atoms' spin on one Fe, it has 4 Se at 2.41 Å, where Cd had 4 Se at 2.64 Å.", "At a charge of 0 the defect can capture a hole from the valence-band top, which frees 0.83 eV. The atoms then move, by 1.7 amu^½ Å in mass-weighted distance, and give 0.20 eV to phonons, so the emission peaks at 0.63 eV. Of that relaxation, 0.09 eV is the correction for the cell's size, mostly for the ions' polarisation beyond it. The motion and its forces are only those within the cell. By the forces that set off that motion, the phonons' mean energy is 23 meV, and so the Huang–Rhys factor is 8.8. That makes the band 0.16 eV wide at half its height in the cold, and 0.25 eV at 300 K. The two states' parabolas cross 0.48 eV up, which is the classical barrier to capture without light. Any error in HSE06's gap passes into these energies. Stiff modes rule the phonons' mean energy, so the Huang–Rhys factor is a lower bound. This isn't the light of a transition within Fe's own d or f shells, which wasn't calculated. In our tests of an earlier version of this method in GaN, emission peaks were 0.15 to 0.9 eV too low, or 4 to 26% of its gap.", "Where Fe has a partly filled d or f shell, its levels are less sure, since r²SCAN misplaces such a shell.", "No formation energy is given at a charge of +2 or −2, where the spin that lay lowest in PBEsol had some of its charge in a band, so that the one that was kept may be an excited state.", "With the Fermi level less than 0.41 eV above the valence-band top its energy is below zero, so it would form until it had pushed the Fermi level back.", "The chemical potentials rest on energies at 0 K in r²SCAN+rVV10, by our DFT code, of the elements, the host and any competing phases, each relaxed within its symmetry and searched for lower magnetic states in small cells. Those phases were picked from lists of known and predicted crystals by earlier calculations and learned potentials' estimates, so one may have been missed. Unmeasured cells that seem to be only the host with a little of the guest weren't counted.", "The formation energy depends only on the difference between the two chemical potentials, and other pairs may give the same."], "on HSE06": ["Our DFT code then relaxed the perfect cell and seven of the defect's structures in HSE06, on the same lattice but without dispersion forces. The perfect cell's atoms hardly moved. The valence-band top and the gap of 1.58 eV are HSE06's by our DFT code for the crystal's own cell, whose atoms were relaxed likewise, but on a k-mesh and with its symmetry kept. That hardly changed the gap.", "At each structure's end our DFT code searched for a lower electronic state, with the net spin free. The atoms were held in that search, so it can miss a state that is lower only once they have moved. At a charge of +2 it found a state 1.51 eV lower, with a net moment of 4.0 μB, which isn't counted, since a carrier is in a band or a wide orbital there, which gains too much by exchange with itself in so small a cell. At a charge of −2 it found a state 2.33 eV lower, with a net moment of 2.0 μB, which isn't counted, since a carrier is in a band or a wide orbital there, which gains too much by exchange with itself in so small a cell.", "With r²SCAN+rVV10, VASP also relaxed the states that are stable or nearly so in a larger supercell, of 96 atoms whose images lie 14.1 Å apart, and corrected them likewise. That changed their energies by −0.01 eV at +1 and 0.00 eV at 0. In that cell they and the perfect crystal were last relaxed with four k-points in place of one, which by itself changed their energies by up to 0.02 eV. HSE06 wasn't run in that cell, and its energies at those charges are given the same changes. Any other charge takes the change of the nearest one that was repeated.", "As the Fermi level rises through the gap, the defect's charge goes from +1 to 0. (+1/0) lies 0.36 eV above the valence-band top and 1.22 eV below the conduction-band bottom. No negative state was found to be stable in the gap.", "Counting from the valence-band top, the study from r²SCAN+rVV10's energies, in the same gap, has (+1/0) at 0.83 eV.", "At a charge of 0, with four unpaired electrons and 91% of the atoms' spin on one Fe, it has 4 Se at 2.51 Å, where Cd had 4 Se at 2.64 Å. At a charge of +1, with five unpaired electrons and 79% of the atoms' spin on one Fe, it has 4 Se at 2.44 Å, where Cd had 4 Se at 2.64 Å.", "The defect's own relaxation in HSE06 gained 0.02 eV at +2, 0.02 eV at +1, 0.02 eV at 0, 0.03 eV at −1 and 0.11 eV at −2.", "At a charge of +1 the defect can capture an electron from the conduction-band bottom, which frees 1.22 eV. The atoms then move, by 2.0 amu^½ Å in mass-weighted distance, and give 0.28 eV to phonons, so the emission peaks at 0.94 eV. Of that relaxation, 0.09 eV is the correction for the cell's size, mostly for the ions' polarisation beyond it. The motion and its forces are only those within the cell. By the forces that set off that motion, the phonons' mean energy is 23 meV, and so the Huang–Rhys factor is 12. That makes the band 0.19 eV wide at half its height in the cold, and 0.29 eV at 300 K. The two states' parabolas cross 0.79 eV up, which is the classical barrier to capture without light. Any error in HSE06's gap passes into these energies. Stiff modes rule the phonons' mean energy, so the Huang–Rhys factor is a lower bound. This isn't the light of a transition within Fe's own d or f shells, which wasn't calculated. This hybrid's light, as it's calculated here, wasn't checked against measurement.", "Where Fe has a partly filled d or f shell, its levels are less sure, since its starting structures and spins come from semilocal functionals, and a hybrid too can misplace such a shell."], "on DD-RSH-CAM": ["Our DFT code then relaxed the perfect cell and seven of the defect's structures in DD-RSH-CAM, on the same lattice but without dispersion forces. The perfect cell's atoms hardly moved. The valence-band top and the gap of 2.10 eV are DD-RSH-CAM's by our DFT code for the crystal's own cell, whose atoms were relaxed likewise, but on a k-mesh and with its symmetry kept. That hardly changed the gap. DD-RSH-CAM's share of exact exchange falls from 100% at short range to 16% at long range, which is the inverse of the crystal's electronic permittivity, and is half way between at 0.4 Å.", "At each structure's end our DFT code searched for a lower electronic state, with the net spin free. The atoms were held in that search, so it can miss a state that is lower only once they have moved. For the states that count it found none more than 0.03 eV lower.", "With r²SCAN+rVV10, VASP also relaxed the states that are stable or nearly so in a larger supercell, of 96 atoms whose images lie 14.1 Å apart, and corrected them likewise. That changed their energies by −0.01 eV at +1 and 0.00 eV at 0. In that cell they and the perfect crystal were last relaxed with four k-points in place of one, which by itself changed their energies by up to 0.02 eV. DD-RSH-CAM wasn't run in that cell, and its energies at those charges are given the same changes. Any other charge takes the change of the nearest one that was repeated.", "As the Fermi level rises through the gap, the defect's charge goes from +1 to 0. (+1/0) lies 0.56 eV above the valence-band top and 1.54 eV below the conduction-band bottom. No negative state was found to be stable in the gap.", "Counting from the valence-band top, the study from r²SCAN+rVV10's energies, in HSE06's gap of 1.6 eV, has (+1/0) at 0.83 eV. That puts (+1/0) 0.76 eV below HSE06's conduction-band bottom.", "At a charge of 0, with four unpaired electrons and 95% of the atoms' spin on one Fe, it has 4 Se at 2.54 Å, where Cd had 4 Se at 2.64 Å. At a charge of +1, with five unpaired electrons and 87% of the atoms' spin on one Fe, it has 4 Se at 2.46 Å, where Cd had 4 Se at 2.64 Å.", "In DD-RSH-CAM some of the charge is in a band at a charge of +2, −1 and −2, so those are left out.", "The defect's own relaxation in DD-RSH-CAM gained 0.04 eV at +1 and 0.08 eV at 0.", "At a charge of +1 the defect can capture an electron from the conduction-band bottom, which frees 1.54 eV. The atoms then move, by 2.1 amu^½ Å in mass-weighted distance, and give 0.32 eV to phonons, so the emission peaks at 1.22 eV. Of that relaxation, 0.10 eV is the correction for the cell's size, mostly for the ions' polarisation beyond it. The motion and its forces are only those within the cell. By the forces that set off that motion, the phonons' mean energy is 23 meV, and so the Huang–Rhys factor is 14. That makes the band 0.20 eV wide at half its height in the cold, and 0.31 eV at 300 K. The two states' parabolas cross 1.1 eV up, which is the classical barrier to capture without light. Any error in DD-RSH-CAM's gap passes into these energies. Stiff modes rule the phonons' mean energy, so the Huang–Rhys factor is a lower bound. This isn't the light of a transition within Fe's own d or f shells, which wasn't calculated. This hybrid's light, as it's calculated here, wasn't checked against measurement.", "Where Fe has a partly filled d or f shell, its levels are less sure, since its starting structures and spins come from semilocal functionals, and a hybrid too can misplace such a shell."]}, "run_times": ["HSE06 single point, with a search for lower states, in our DFT code, 2 runs (48 atoms): 529 to 748 s each on 8 vCPUs (AMD EPYC, Intel Xeon).", "HSE06 relaxation, with a search for lower states, in our DFT code, 8 runs (48 atoms): 148 to 6,395 s each on 8 vCPUs (AMD EPYC, Intel Xeon).", "HSE06 band edges of the host in our DFT code (4 atoms): 16 s on 16 vCPUs (Intel Xeon).", "HSE06 relaxation of the host's own cell in our DFT code (4 atoms): 55 s on 8 vCPUs (Intel Xeon).", "DD-RSH-CAM single point, with a search for lower states, in our DFT code, 2 runs (48 atoms): 553 to 2,335 s each on 8 vCPUs (AMD EPYC, Intel Xeon).", "DD-RSH-CAM relaxation, with a search for lower states, in our DFT code, 8 runs (48 atoms): 525 to 7,550 s each on 8 vCPUs (AMD EPYC, Intel Xeon).", "DD-RSH-CAM band edges of the host in our DFT code (4 atoms): 17 s on 16 vCPUs (Intel Xeon).", "DD-RSH-CAM relaxation of the host's own cell in our DFT code (4 atoms): 51 s on 8 vCPUs (Intel Xeon).", "HSE06 single point of a reference in our DFT code, 2 runs (1 to 2 atoms): 35 to 43 s each on 8 vCPUs (AMD EPYC).", "r²SCAN+rVV10 single point, with a search for lower states, in our DFT code, 3 runs (48 atoms): 48 to 209 s each on 8 vCPUs (AMD EPYC).", "r²SCAN+rVV10 single point of a reference in our DFT code, 2 runs (1 to 2 atoms): 4 s each on 8 vCPUs (AMD EPYC)."]}